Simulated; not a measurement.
{"series": "Substitutes for P, and its vacancy, at the 30° Shockley partial (Ga core) in GaP", "what_changes": "the defect", "about": "These values are gathered from the members' own records, and the series may have further members that aren't given here. A pair of members is compared in the methods that have both. The methods disagree on it if two put it in opposite orders, each by more than any stated margin, and it's otherwise too close to tell if one is within that margin. Signs are counted likewise. A percentage is null where the mean size is within the margin. Agreement between methods doesn't show that they're right.", "quantities": [{"quantity": "the binding energy at the best place found, with the Fermi level at mid-gap unless a note says otherwise, in eV (positive for attraction)", "methods_and_checks": ["Plane-wave PAW DFT, on periodic arrays of dislocations 1 to 4 nm apart. r²SCAN relaxed the structures, and the other methods are single points. This kind of calculation missed its small check against measurements. In Si, r²SCAN binds neutral O 44% and neutral B 90% more strongly than measured, and neutral Au 53% more weakly, though measurements average over sites. A weaker check of sites, mostly against images of nitride alloys, passed with 9 of 10: in eight cases in GaN, AlN and diamond (four from one experiment) r²SCAN puts the solute on the observed side of the core, as its size alone would, and in GaN it picks the dislocation that gathers more Al, but not the one that gathers more Mg. Binding energies in other hosts, and the charge levels, are unchecked."], "members": [{"member": "vacancy", "note": "Its charge is +1 at the core and +1 in the perfect crystal. Its record lists doubts.", "r²SCAN": 1.14, "HSE06": 1.18, "dielectric-dependent r²SCAN hybrid": 1.18}, {"member": "C", "note": "Its charge is +1 at the core and −1 in the perfect crystal. Its record lists doubts.", "HSE06": 0.09, "dielectric-dependent r²SCAN hybrid": -0.02}, {"member": "N", "r²SCAN": 0.41, "HSE06": 0.43, "dielectric-dependent r²SCAN hybrid": 0.43}, {"member": "O", "note": "Its charge is +1 at the core and +1 in the perfect crystal. Its record lists doubts.", "r²SCAN": 0.86, "HSE06": 0.88, "dielectric-dependent r²SCAN hybrid": 0.91}, {"member": "Si", "note": "Its charge is −1 at the core and −1 in the perfect crystal. Its record lists doubts."}, {"member": "S", "note": "Its charge is +1 at the core and +1 in the perfect crystal. Its record lists doubts.", "r²SCAN": 0.41, "HSE06": 0.42, "dielectric-dependent r²SCAN hybrid": 0.42}, {"member": "Ga", "note": "Its charge is 0 at the core and −1 in the perfect crystal.", "r²SCAN": 0.84, "HSE06": 1.04, "dielectric-dependent r²SCAN hybrid": 0.9}, {"member": "Ge", "note": "Its charge is −1 at the core and −1 in the perfect crystal. Its record lists doubts.", "HSE06": 0.2}, {"member": "As"}, {"member": "Se", "note": "Its charge is +1 at the core and +1 in the perfect crystal. Its record lists doubts."}, {"member": "In", "note": "Its charge is 0 at the core and −1 in the perfect crystal. The guest has left its site and is bonded to P, as when it changes places with a neighbour, both at the core and in the perfect crystal.", "r²SCAN": 1.14, "HSE06": 1.34, "dielectric-dependent r²SCAN hybrid": 1.21}, {"member": "Sb", "r²SCAN": 0.4, "HSE06": 0.4, "dielectric-dependent r²SCAN hybrid": 0.41}, {"member": "Te", "note": "Its charge is +1 at the core and +1 in the perfect crystal. Its record lists doubts.", "r²SCAN": 0.53, "HSE06": 0.52, "dielectric-dependent r²SCAN hybrid": 0.54}, {"member": "Bi", "r²SCAN": 0.52, "HSE06": 0.51, "dielectric-dependent r²SCAN hybrid": 0.53}]}]}